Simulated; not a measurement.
{"formula": "BaSrAuBi", "space_group": "F-43m", "property": "infrared spectrum", "method": {"name": "r²SCAN+rVV10, from the harmonic vibrations at Γ and the Born charges, with the response to a field in r²SCAN", "program": "dft", "known_error": "In our tests of r²SCAN on 200 measured infrared and Raman lines of 41 crystals, half of the frequencies were within 1.6% and nine in ten within 7%, soft ones worst, but no intensity was compared with a measurement."}, "notes": ["By symmetry, the optical modes are 3T2, seen in both Raman and infrared spectra.", "Only a few kinds of bond are examined in naming a mode's motion, so it may also stretch others.", "The lines are at their harmonic, transverse frequencies. Stability away from Γ wasn't calculated. Intensities are areas, averaged over directions and for a mole of the formula as it's written. A relative one has the largest as 100. Only the main shares of the kinetic energy are given.", "The values leave out spin–orbit coupling.", "The remaining notes are on the crystal's structure and ground state.", "Without spin–orbit coupling, the gap in r²SCAN+rVV10 of a compound of Pb, Bi or Po can be far wider than the real one, as it is in PbTe and Bi₂Te₃.", "With spin–orbit coupling a gap in r²SCAN+rVV10 is usually too narrow, so it needn't be nearer the real one than the gap without."], "structure": {"cell": {"a": 8.105}, "sites": [["Ba", "4a", 0, 0, 0], ["Sr", "4b", 0.5, 0.5, 0.5], ["Au", "4c", 0.25, 0.25, 0.25], ["Bi", "4d", 0.75, 0.75, 0.75]], "relaxed_in": "r²SCAN+rVV10", "starting_structure": "a calculated one from the Alexandria database"}, "values": {"infrared_active_lines": 3, "strongest_line_cm-1": 93, "its_intensity_km_per_mol": 648, "total_intensity_km_per_mol": 688, "highest_polar_longitudinal_frequency_cm-1": 115, "lines": [{"frequency_cm-1": 39, "symmetry": "T2", "relative_intensity": 3, "raman_active": true, "kinetic_energy": "Au 69%, Bi 17%"}, {"frequency_cm-1": 93, "symmetry": "T2", "relative_intensity": 100, "raman_active": true, "kinetic_energy": "Bi 50%, Ba 32%, Sr 18%", "motion": "stretches Ba–Bi and Sr–Bi"}, {"frequency_cm-1": 103, "symmetry": "T2", "relative_intensity": 4, "raman_active": true, "kinetic_energy": "Sr 61%, Ba 38%", "motion": "stretches Sr–Bi"}]}, "ground_state": {"method": "r²SCAN+rVV10", "program": "dft", "energy_above_hull_meV_per_atom": 44, "magnetic_order": "none"}, "notes_on_the_results": {"notes": ["The Born charges, as means over directions and each element's atoms, are 2.74 for Ba, 2.70 for Sr, −1.05 for Au and −4.38 for Bi. A flat surface's strongest phonon polariton, at which the permittivity is −1, lies at 114 cm⁻¹."]}, "run_times": {"this_property": ["r²SCAN+rVV10 finite-difference Γ-point phonons with their ground state (4 atoms, 6×6×6 k-mesh): 11 s on 16 vCPUs (AMD EPYC).", "r²SCAN DFPT permittivity and Born charges with their ground state (4 atoms, 6×6×6 k-mesh, 10×10×10 k-mesh for the density and further k-points of its own for the field's response): 73 s on 4 vCPUs (AMD EPYC).", "Together these used 7.8 vCPU-minutes."]}}